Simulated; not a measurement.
{"formula": "Hf4SnC2Sb", "space_group": "P-6m2", "property": "relaxed structure and formation energy", "method": {"name": "r²SCAN", "program": "dft", "known_error": "On alloys and other crystals with few anions or none in our tests, it missed measured formation enthalpies by 0.05 eV per atom and volumes by 1.5% on average. Its competing phases and elements may have used any of our builds. Put on one zero, their energies agreed within 0.13 meV per atom in nine of ten, but about one magnetic run in fifty ended in another state."}, "notes": ["A learned potential took the relaxation's first steps, and DFT finished it. No distortion of lower symmetry was looked for, except any that an order of spins or orbitals brings, so the crystal may be unstable against one.", "The values with spin–orbit coupling rest on a further run, with no atom moved. All the others leave it out.", "The hull is built from a list of measured and predicted phases of these elements, in the same method. Most of those were relaxed by a learned potential and then loosely by DFT, which in a few left the potential's cell as it was.", "In our tests the cohesive energies of 22 transition metals missed by 0.4 eV per atom on average, and a compound carries its elements' errors in proportion.", "The states at the Fermi level are averaged over about 0.1 eV.", "A label such as Hf1 counts that element's sites, in the structure's order.", "Our list of phases has no other structure of this formula, so none was compared.", "r²SCAN puts grey tin, the reference for Sn, about 0.1 eV per atom too far below white tin, the metal (against the real difference in Mehl et al., arXiv:2010.07168). So a metal's formation energy can be about 0.1 eV too high for each Sn atom, as our fit to measured intermetallics also finds, with a wide scatter. That changes its energy above the hull only where elemental Sn is a competing phase."], "values": {"formation_energy_eV_per_atom": -0.826, "energy_above_hull_meV_per_atom": 41, "cohesive_energy_eV_per_atom": 6.64, "band_gap_eV": 0.0, "states_at_fermi_level_per_eV_per_atom": 0.45, "unenhanced_sommerfeld_coefficient_mJ_per_K2_per_mol_of_atoms": 1.05, "density_g_per_cm3": 11.72, "volume_Å3_per_atom": 17.33, "magnetic_order": "none", "formation_energy_with_spin_orbit_eV_per_atom": -0.826, "band_gap_with_spin_orbit_eV": 0.0, "states_at_fermi_level_with_spin_orbit_per_eV_per_atom": 0.45, "dimensions_of_bonding": 3, "is_polar": false, "nearest_neighbours_Å": {"Hf–C": 2.29, "Hf–Sb": 2.98, "Hf–Sn": 3.06}, "neighbours": {"Hf1": "3 C at 2.29 Å, 3 Sb at 2.98 Å and 9 Hf (3 at 3.10 and 6 at 3.37 Å)", "Hf2": "3 C at 2.29 Å, 3 Sn at 3.06 Å and 9 Hf (3 at 3.10 and 6 at 3.37 Å)", "Sn": "6 Hf at 3.06 Å and 6 Sn at 3.37 Å [anticuboctahedron]", "C": "6 Hf at 2.29 Å [CHf₆ octahedron, angles 85 to 95°]", "Sb": "6 Hf at 2.98 Å and 6 Sb at 3.37 Å [anticuboctahedron]"}, "lowest_mixture_of_other_formulas": [{"formula": "Hf3SnC2", "space_group": "P6_3/mmc", "share_of_atoms": 0.75, "formation_energy_eV_per_atom": -0.948, "structure_is_by_analogy": true}, {"formula": "HfSb", "space_group": "Cmcm", "share_of_atoms": 0.25, "formation_energy_eV_per_atom": -0.624, "structure_is_from": "the Materials Project"}], "energy_above_that_mixture_meV_per_atom": 41}, "structure": {"cell": {"a": 3.374, "c": 14.067}, "sites": [["Hf", "2g", 0, 0, 0.3398], ["Hf", "2h", "1/3", "2/3", 0.168], ["Sn", "1a", 0, 0, 0], ["C", "2i", "2/3", "1/3", 0.2537], ["Sb", "1d", "1/3", "2/3", 0.5]], "relaxed_in": "r²SCAN", "before_relaxation": {"source": "a calculated one from the Open Quantum Materials Database", "space_group": "P-6m2", "cell": {"a": 3.375, "c": 14.182}, "sites": [["Hf", "2g", 0, 0, 0.3395], ["Hf", "2h", "1/3", "2/3", 0.1688], ["Sn", "1a", 0, 0, 0], ["C", "2i", "2/3", "1/3", 0.2536], ["Sb", "1d", "1/3", "2/3", 0.5]]}}, "notes_on_the_results": {"notes": ["Through its 3 C, each Hf shares edges with 3 Hf, and corners with 9 Hf (Hf–C–Hf 95 to 180°). That count leaves out Sn and Sb.", "The formation energy is relative to hcp Hf, grey Sn, graphite and rhombohedral Sb.", "No lower state came from starting with parallel spins."]}, "run_times": {"relaxation_and_ground_state": ["The learned potential PET-MAD, first guess at the structure, which DFT may not use (8 atoms): 13 s on 4 vCPUs (AMD EPYC).", "r²SCAN single point, 5 runs (8 atoms): from 13 s (363 k-points, light settings) to 26 s (900 k-points) on 4 vCPUs (AMD EPYC), summing to 96 s.", "r²SCAN relaxation (8 atoms, 363 k-points, 5 steps): 22 s on 4 vCPUs (AMD EPYC).", "r²SCAN single point with band energies (8 atoms, 432 k-points, bands at 144 k-points): 34 s on 4 vCPUs (AMD EPYC).", "r²SCAN single point with density of states (8 atoms, 162 k-points, 1,296-point k-mesh for the density of states): 25 s on 4 vCPUs (AMD EPYC).", "r²SCAN+SOC single point with density of states (8 atoms, 162 k-points, 1,296-point k-mesh for the density of states): 29 s on 16 vCPUs (AMD EPYC).", "Together these used 20 vCPU-minutes."]}}